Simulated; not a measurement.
{"series": "AlCpI* → Al(Cp)* + I* (Cp is cyclopentadienyl, C5H5), on the clean faces of conductors", "what_changes": "the face", "about": "These values are gathered from the members' own records, and the series may have further members that aren't given here. A pair of members is compared in the methods that have both. The methods disagree on it if two put it in opposite orders, each by more than any stated margin, and it's otherwise too close to tell if one is within that margin. Signs are counted likewise. A percentage is null where the mean size is within the margin. Agreement between methods doesn't show that they're right.", "quantities": [{"quantity": "the reaction's energy, in eV"}, {"quantity": "the barrier, as the rise from the reactants to the highest of them, the top and the products, in eV", "methods_and_checks": ["Plane-wave PAW DFT. rev-vdW-DF2 made the structures and vibrations, from starts that learned potentials proposed, and r²SCAN+rVV10, optB88-vdW and RPBE are single points on those structures. optB88-vdW is close kin to rev-vdW-DF2, so their agreement shows little, and RPBE has no dispersion, so it binds large fragments too weakly. A star marks what is adsorbed. Each fragment is alone in its cell on a clean face, where a film that grows is crowded and rough. Energies are electronic, with no zero-point energy unless they say so. Against 15 barriers of small molecules on Ru, Rh, Ir and NiAl, derived from measurements (three are those of functionals that match molecular beams, one of them RPBE), the mean absolute error was 0.41 eV (46% of the mean size) in rev-vdW-DF2, 0.50 (55%) in r²SCAN+rVV10, 0.35 (39%) in optB88-vdW and 0.16 (18%) in RPBE. On average rev-vdW-DF2 put the 7 from the gas 0.56 eV (77%) too low, the 5 splittings on the surface 0.29 eV (31%) too low and the 3 recombinations 0.28 eV (22%) too high. In rev-vdW-DF2, 29 differences between them of over 0.2 eV (0.87 on average) were 58% off, and 86% had the right sign. So rev-vdW-DF2 missed our pass mark (0.2 eV and 25%, with differences under 50% off and 85% right in sign). RPBE met it. Trends between faces are barely tested. No measured case had a halogen, a precursor or a large ligand, or was on Mo or a silicide. In all 26 whole reactions that were checked against tabulated enthalpies (of metal halides, carbonyls and RuO₄), all four methods put the way from the gaseous precursor to the film too far uphill, by a mean 1.6 to 1.9 eV a molecule (47% to 57% of the mean size). Their spread doesn't show this error, and how it's shared among the steps is unknown."], "members": [{"member": "Al₃Sc(111)", "rev-vdW-DF2": 0.07, "r²SCAN+rVV10": 0.06, "optB88-vdW": 0.02, "RPBE": 0.14}, {"member": "Al₃Ta(110)", "rev-vdW-DF2": 0.27, "r²SCAN+rVV10": 0.28, "optB88-vdW": 0.26, "RPBE": 0.18}, {"member": "Al₃Ti(110)", "note": "On the lowest proposed path DFT couldn't converge this step's saddle, so the barrier is only an estimate, which may be too high or too low.", "optB88-vdW": 0.32, "RPBE": 0.38}, {"member": "CoAl(110)", "note": "AlCpI* has a ring that lies on the slab, and holds its Al by only one carbon, so it's well on the way to splitting. ", "r²SCAN+rVV10": 0.43, "optB88-vdW": 0.36, "RPBE": 0.68}, {"member": "D0₂₃-ZrAl₃(110)", "rev-vdW-DF2": 0.01, "r²SCAN+rVV10": 0.02, "optB88-vdW": 0.01, "RPBE": 0.0}, {"member": "IrAl(110)", "note": "AlCpI* has a ring that lies on the slab, and holds its Al by only one carbon, so it's well on the way to splitting. On a rigid slab the saddle has no imaginary mode, so its lowest one is left out of the rates. ", "rev-vdW-DF2": 0.62, "r²SCAN+rVV10": 0.66, "optB88-vdW": 0.69, "RPBE": 0.96}, {"member": "NiAl(100)", "note": "AlCpI* has a ring that lies on the slab, and holds its Al by only one carbon, so it's well on the way to splitting. Al(Cp)* has a ring that lies on the slab, and holds its Al by only one carbon, so it's well on the way to splitting.", "rev-vdW-DF2": 0.15, "r²SCAN+rVV10": 0.17, "optB88-vdW": 0.17, "RPBE": 0.14}, {"member": "NiAl(110)", "note": "In DFT a rough band between a minimum of the reactants and one of the products showed no saddle above both, so the top is the highest minimum on it.", "rev-vdW-DF2": 0.0, "r²SCAN+rVV10": 0.0, "optB88-vdW": 0.0, "RPBE": 0.0}, {"member": "Ni₂Al₃(10-11)", "note": "The Al–I distance is already 3.44 Å in the minimum before this saddle, which is past what counts as a bond.", "rev-vdW-DF2": 0.11, "r²SCAN+rVV10": 0.1, "optB88-vdW": 0.11, "RPBE": 0.07}, {"member": "RhAl(110)", "note": "The Al–I distance is already 3.33 Å in the minimum before this saddle, which is past what counts as a bond. AlCpI* has a ring that lies on the slab, and holds its Al by only one carbon, so it's well on the way to splitting. ", "r²SCAN+rVV10": 0.51, "optB88-vdW": 0.41, "RPBE": 0.71}, {"member": "γ-TiAl(110)", "rev-vdW-DF2": 0.1, "r²SCAN+rVV10": 0.09, "optB88-vdW": 0.13, "RPBE": 0.08}, {"member": "η₂-CuAl(001)", "note": "The Al–I distance is already 3.55 Å in the minimum before this saddle, which is past what counts as a bond. ", "r²SCAN+rVV10": 0.54, "optB88-vdW": 0.26, "RPBE": 0.67}, {"member": "θ-CuAl₂(001)", "note": "On a rigid slab the saddle has no imaginary mode, so its lowest one is left out of the rates.", "r²SCAN+rVV10": 0.19, "optB88-vdW": 0.31, "RPBE": 0.68}, {"member": "θ-CuAl₂(101)", "r²SCAN+rVV10": 0.22, "optB88-vdW": 0.18, "RPBE": 0.0}]}]}